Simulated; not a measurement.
{"formula": "Sr2Pd4PtSb3", "space_group": "P-4m2", "property": "optical response and colour of a metal", "method": {"name": "r²SCAN", "program": "dft", "known_error": "In our tests on 21 metals, its reflectance near 633 nm missed the measured one by 4 percentage points in the median, but by 19 to 28 in copper, TiN and AuAl₂, and in an earlier test by 38 in VN."}, "notes": ["The spectrum is that of independent particles, without local fields or spin–orbit coupling. The free electrons' damping isn't calculated, but taken as 0.1 eV. The transitions between bands are smeared by 0.1 eV, and their lifetimes, which would smooth peaks and dips, are left out.", "A reflectance is a flat surface's at normal incidence, and the colour is that of its mirror reflection in daylight. They and ε are means over polarisations. The film is free-standing and has that mean ε, and the sunlight is AM1.5G. The sphere is far smaller than the wavelength, and a value for a range is a mean over photon energy. The dip is the lowest clear local minimum from 390 to 750 nm, and its place is only rough.", "The lowest plasmon is taken as the first energy at which ε₁ rises through zero with an ε₂ under 2, or under 5 if that zero is sharp. The strongest peak of energy loss can lie far higher. Over 8 eV ε₁ often grazes zero, so the plasmon can be many eV wide, and another zero could have counted. Its energy hasn't been tested against measurement."], "structure": {"cell": {"a": 4.503, "c": 10.995}, "sites": [["Sr", "2g", 0, 0.5, 0.2604], ["Pd", "1a", 0, 0, 0], ["Pd", "1b", 0.5, 0.5, 0], ["Pd", "2g", 0, 0.5, 0.6347], ["Pt", "1c", 0.5, 0.5, 0.5], ["Sb", "1d", 0, 0, 0.5], ["Sb", "2g", 0, 0.5, 0.8705]], "relaxed_in": "r²SCAN", "starting_structure": "a calculated one from the Alexandria database"}, "values": {"unscreened_plasma_energy_of_free_electrons_eV": 4.37, "least_unscreened_plasma_energy_over_polarisations_eV": 2.87, "polarisation_of_plasmon_and_onset": "across c", "lowest_plasmon_eV": 12.67, "interband_onset_eV": null, "reflectance_percent": {"450 nm": 41, "550 nm": 57, "633 nm": 59, "650 nm": 58}, "permittivity_at_633_nm": {"ε1": -6.5, "ε2": 15}, "dip_in_reflectance": {"wavelength_nm": 390, "reflectance_percent": 28}, "interband_ε2": {"0.5 eV": 58, "0.75 eV": 32, "1 eV": 17, "1.25 eV": 15, "1.5 eV": 16, "2 eV": 14, "3 eV": 5.4, "5 eV": 5.9}, "plasmonic_quality_−ε1/ε2_at_633_nm": 0.45, "colour_CIELAB": {"L*": 79, "a*": -2, "b*": 16, "C*": 16}, "sunlight_absorbed_by_an_opaque_piece_percent": 41, "daylight_through_a_10_nm_film_percent": 40, "width_of_hyperbolic_range_eV": 0.0, "absorption_of_a_small_sphere_in_water_um2_per_um3": {"400 to 700 nm": 31, "700 to 1350 nm": 7.9}, "mean_interband_ε2_from_800_to_2500_nm": 24}, "ground_state": {"method": "r²SCAN", "program": "dft", "energy_above_hull_meV_per_atom": 68, "magnetic_order": "none"}, "notes_on_the_results": {"notes": ["The free electrons' plasma energy is 4.37 eV (4.9 across c and 2.9 along c). The plasmon is given for light polarised across c, where the crystal conducts best. That polarisation's ε₁ first rises through zero at 2.86 eV, but with an ε₂ of 6.9 that is too damped to count as a plasmon. The lowest zero that is sharp, or has little loss, is the plasmon at 12.67 eV. By axis, the lowest plasmons are: none under 8 eV (a zero at 2.86 eV is too damped) across c and 2.97 eV along c.", "Up to 8 eV, the mean ε₂ of the transitions between bands has a local peak of 7.0 at 3.6 eV. For light polarised across c, the ε₂ of the transitions between bands is already over 1 at 0.3 eV, the lowest energy that is looked at, so no onset is given. A clear window, in which it stays under 1 just above the plasmon, is looked for only where the plasmon lies under 5 eV.", "At 633 nm, depending on the polarisation, it reflects 56% across c and 63% along c, a contrast of 7 points.", "Between 0.5 and 5 eV, a small sphere of it in water absorbs with its most prominent peak at 2.74 eV, where its cross-section for each volume is 49 μm² per μm³ and ε is −2.7 + 3.4i for the polarisation that absorbs most. The sphere's plasmon needs ε₁ near −3.5 and a small ε₂.", "From 7.82 eV to 8 eV, the highest that is looked at, ε₁ is negative for one polarisation and positive for another, and that is the widest of several such stretches. But to count as hyperbolic it has to be larger in size than ε₂ in both, and no such range is 0.05 eV wide. Within that stretch it comes nearest at 7.88 eV, where ε is 0.55 + 5.1i across c and −0.55 + 5.6i along c."]}, "run_times": {"this_property": ["r²SCAN single point with independent-particle optics (10 atoms, 256 k-points, 128-point k-mesh for the optics, 179 bands, k·p interpolation between the k-points): 5.7 min on 4 vCPUs (Intel Xeon)."]}}